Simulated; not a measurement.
{"formula": "Sm3GaC", "space_group": "Pm-3m", "property": "Seebeck coefficient against doping and temperature", "of": {"carriers": "holes"}, "method": {"name": "Boltzmann equation at a constant relaxation time, on r²SCAN's bands with spin–orbit coupling", "program": "VASP 6.6.1 and BoltzTraP2 26.3.1", "known_error": "In our tests on six undoped semimetals at 300 K, it had the wrong sign in four, and missed the measured coefficients by 9 to 177 μV/K. In later tests with our DFT code on ScAs and WSi₂, whose bands overlap by over 1 eV, it had the right signs, and missed their small coefficients by up to 7 μV/K. Our only test on a doped crystal whose bands overlap by over 0.1 eV in r²SCAN was Cu₃SbSe₄, which is really a semiconductor, and there it missed measured coefficients by up to 340 μV/K."}, "notes": ["The bands are VASP's, with its own PAW files, since our DFT code can't give spin–orbit coupling with the PAW files that we made to hold 4f in the core. So their gap without the coupling can differ from the ground state's.", "BoltzTraP2 interpolated the bands from 372 k-points that symmetry leaves distinct, and misses further points near the edges by about 1 meV.", "Each mass is that of one parabolic band with as many holes and the same conductivity or Seebeck coefficient. Those are of the holes alone, and count the undoped crystal's own among them.", "While one sign of carrier conducts, the coefficient depends on how the relaxation time changes with energy, and not on its length. The second set of values has scattering in proportion to the density of states, which in doped crystals missed measurements by more, nearly always falling short, and sometimes had the wrong sign. Among undoped semimetals it had the measured sign in CoSi, NbP, NbAs, TaAs and ScAs, but on r²SCAN's bands not in Fe₂VAl.", "Doping only moves the Fermi level in the static crystal's bands, which is crude at 10²¹ per cm³. Phonon drag and polarons are left out, and whether the crystal can be so doped or so heated isn't calculated.", "The remaining notes are on the crystal's structure and ground state.", "Sm is calculated as trivalent, with its 4f electrons held in the core, so their moment and levels are left out. Its PAW file is pslibrary's, regenerated with an added f projector that was set by agreement with VASP."], "caution": "Some of these results are doubtful; see the notes after them.", "values": {"net_doping_per_cm3": [1e+18, 1e+19, 1e+20, 1e+21], "seebeck_coefficient_microvolt_per_K": {"300 K": [22, 23, 33, 54], "600 K": [29, 30, 38, 80], "900 K": [26, 27, 33, 77]}, "seebeck_coefficient_with_scattering_by_density_of_states_microvolt_per_K": {"300 K": [-10, -9, 4, 37], "600 K": [-13, -12, -7, 25], "900 K": [-22, -22, -19, 3]}, "conductivity_over_relaxation_time_1e18_per_ohm_m_s": {"300 K": [27, 27, 28, 51], "600 K": [39, 39, 39, 55], "900 K": [52, 52, 52, 62]}, "undoped_seebeck_coefficient_microvolt_per_K": {"300 K": 22, "600 K": 29, "900 K": 26}, "undoped_seebeck_coefficient_with_scattering_by_density_of_states_microvolt_per_K": {"300 K": -11, "600 K": -13, "900 K": -22}, "undoped_conductivity_over_relaxation_time_1e18_per_ohm_m_s": {"300 K": 27, "600 K": 39, "900 K": 52}, "undoped_carriers_of_each_sign_per_cm3": {"300 K": 2.6e+20, "600 K": 4.4e+20, "900 K": 6.9e+20}, "fermi_level_below_the_valence_band_top_eV": {"300 K": [0.17, 0.18, 0.18, 0.26], "600 K": [0.17, 0.17, 0.18, 0.25], "900 K": [0.16, 0.16, 0.17, 0.23]}, "conductivity_mass_in_electron_masses": {"300 K": [0.49, 0.49, 0.49, 0.57], "600 K": [0.58, 0.58, 0.59, 0.65], "900 K": [0.7, 0.7, 0.71, 0.76]}, "seebeck_mass_in_electron_masses": {"300 K": [2.5, 2.5, 2.5, 2.1], "600 K": [2.4, 2.4, 2.4, 2.4], "900 K": [2.5, 2.5, 2.5, 2.6]}, "highest_power_factor_over_relaxation_time_1e10_W_per_m_K2_s": {"300 K": 15, "600 K": 35, "900 K": 37}, "doping_at_that_power_factor_per_cm3": {"300 K": 8e+20, "600 K": 1e+21, "900 K": 1e+21}, "seebeck_coefficient_at_that_power_factor_microvolt_per_K": {"300 K": 59, "600 K": 80, "900 K": 77}, "overlap_of_these_bands_eV": 0.2}, "structure": {"cell": {"a": 4.982}, "sites": [["Sm", "3c", 0, 0.5, 0.5], ["Ga", "1a", 0, 0, 0], ["C", "1b", 0.5, 0.5, 0.5]], "relaxed_in": "r²SCAN", "starting_structure": "a calculated one from the Materials Project"}, "ground_state": {"method": "r²SCAN", "program": "our DFT code", "energy_above_hull_meV_per_atom": 17, "magnetic_order_without_4f_moments": "none"}, "notes_on_the_results": {"notes": ["The undoped crystal's own electrons and holes change the coefficient by 10 μV/K or more up to 10²⁰ per cm³ at 300 K, up to 10²¹ at 600 K and up to 10²¹ at 900 K, and the second set's often at heavier doping and lower temperature too. Those values hang on the overlap, and on giving electrons and holes the same relaxation time. r²SCAN can close a real gap.", "The bands have an overlap of 0.20 eV, against an overlap of 0.20 eV without spin–orbit coupling. A narrow gap or an overlap can change much with the method, and these results with it. The 4f electrons of Sm are held in the core. That leaves out their moments, which would scatter the carriers, and their levels, which may lie in the gap and trap them.", "Within 0.3 eV of their top, the valence bands have maxima at R (one valley), at Γ (one valley, 0.14 eV lower), at a point near k = (0.14, 0.14, 0) (12 valleys, 0.16 eV lower) and at R (one valley, shared by 2 bands, 0.19 eV lower). Here k is in the reciprocal axes of the conventional cell. Valleys with a barrier of under 15 meV between them count as one.", "If the real crystal has a gap, even HSE06 may leave it too narrow or closed, since the structure was relaxed without one, which can move the bonds that set it.", "The undoped values hang on the overlap, and the coefficient above all on the assumption that electrons and holes have the same relaxation time. At 300, 600 and 900 K the two sets disagree even in its sign, so the bands alone don't settle it.", "The highest power factor is sought among the dopings of 10¹⁷ to 10²¹ per cm³ that give the coefficient the carriers' own sign, and leave the Fermi level within 0.5 eV of the overlap. At 600 and 900 K it is still rising at one of those limits. At 300, 600 and 900 K its coefficient is under 100 μV/K in size, so the carriers' own conduction of heat would leave a poor thermoelectric."]}, "run_times": {"this_property": ["VASP, r²SCAN single point, 2 runs (5 atoms): 25 s (54 k-points, light settings) and 63 s (500 k-points) on 4 vCPUs (AMD EPYC).", "VASP, r²SCAN single point with band energies (5 atoms, 500 k-points, bands at 160 k-points): 2.9 min on 4 vCPUs (AMD EPYC).", "VASP, r²SCAN+SOC single point with band energies, 4 runs (5 atoms, 500 k-points): from 5.4 min (bands at 28 k-points) to 13 min (bands at 172 k-points) on 16 vCPUs (AMD EPYC), summing to 33 min.", "BoltzTraP2, band interpolation and Boltzmann transport (5 atoms, 9 bands, 372 irreducible k-points): 18 s on 4 vCPUs (AMD EPYC).", "BoltzTraP2, band interpolation and search for valleys (5 atoms, 9 bands, 372 irreducible k-points): 16 s on 4 vCPUs (AMD EPYC).", "Together these used 9.1 vCPU-hours."]}}